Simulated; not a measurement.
{"formula": "YMgPtZn", "space_group": "F-43m", "property": "plasma frequency and Fermi velocity", "method": {"name": "r²SCAN", "program": "The DFT code and BoltzTraP2 26.3.1", "known_error": "In our tests on 28 metals, its plasma frequencies missed the measured ones by 13% in the median and were mostly too high, most of all in the magnets Fe and FeSn, at 1.7 and 2.6 times the measured."}, "notes": ["BoltzTraP2 interpolated the bands from 220 irreducible k-points. The sums over the Fermi surface are at 300 K, without spin–orbit coupling. The plasma frequency is Drude's, unscreened. All electrons are taken to have one mean free path λ, which isn't calculated. Correlations that make electrons heavier are left out."], "values": {"plasma_frequency_eV": 6.02, "rms_fermi_velocity_1e5_m_per_s": 7.32, "resistivity_times_mean_free_path_1e-16_ohm_m2": 10.2}, "structure": {"cell": {"a": 6.732}, "sites": [["Y", "4a", 0, 0, 0], ["Mg", "4b", 0.5, 0.5, 0.5], ["Pt", "4c", 0.25, 0.25, 0.25], ["Zn", "4d", 0.75, 0.75, 0.75]], "relaxed_in": "r²SCAN", "starting_structure": "a calculated one from the Alexandria database"}, "ground_state": {"method": "r²SCAN", "program": "dft", "energy_above_hull_meV_per_atom": 103, "magnetic_order": "none"}, "notes_on_the_results": {"notes": ["On their own k-mesh, these sums have 0.49 states per eV and atom at the Fermi level."]}, "run_times": {"this_property": ["r²SCAN single point with band energies, 5 runs (4 atoms, 8×8×8 k-mesh): from 4 s (bands at 45 k-points) to 18 s (bands at 320 k-points) on 4 vCPUs (AMD EPYC), summing to 54 s.", "BoltzTraP2, band interpolation and Boltzmann transport, 3 runs (4 atoms, 3 bands): from 7 s (104 irreducible k-points) to 9 s (220 irreducible k-points) on 4 vCPUs (AMD EPYC), summing to 24 s.", "Together these used 5.2 vCPU-minutes."]}}